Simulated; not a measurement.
{"formula": "Tl2UPuBr8", "space_group": "P2/m", "property": "altermagnetism and spin splitting", "method": {"name": "r²SCAN+U (U = 1 eV on uranium and 1 eV on Pu)", "program": "dft", "known_error": "Its classing of a given order agreed with a second analysis for all 137 antiferromagnets in our tests, so it is as sure as the calculated order and structure."}, "notes": ["These values belong to the calculated collinear order, which may well not be the real one, and another order would have others.", "The values leave out spin–orbit coupling.", "The remaining notes are on the crystal's structure and ground state.", "The moments on uranium and plutonium are the spins alone, without the orbital moment, which opposes the spin and is usually as large or larger. The real moments on uranium and plutonium, and their order, may be quite different, or they may vanish. With five 5f electrons plutonium's real moment is about 1 μB at most, and with six it is zero, so a larger spin here doesn't mean a larger real moment.", "In our tests on UO₂, CeO₂ and CeF₃, the gap in r²SCAN+U was about 1 to 3 eV too narrow (against the measured gaps in Chen and Kaltsoyannis, J. Phys. Chem. C 126, 11426, 2022; Lukens et al., Chemical Science, 2023; and Itoh et al., Journal of Luminescence, 2009).", "r²SCAN+U can choose the wrong magnetic order, or give one to a crystal that really has none."], "values": {"is_altermagnet": false, "largest_spin_moment_within_a_sphere_μB": 4.8}, "structure": {"cell": {"a": 7.031, "b": 8.977, "c": 7.588, "beta": 91.71}, "sites": [["Tl", "2i", 0, 0.252, 0], ["U", "1g", 0.5, 0, 0.5], ["Pu", "1h", 0.5, 0.5, 0.5], ["Br", "2m", 0.2781, 0, 0.1768], ["Br", "2n", 0.2837, 0.5, 0.181], ["Br", "4o", 0.2677, 0.2517, 0.6294]], "relaxed_in": "r²SCAN+U (U = 1 eV on uranium and 1 eV on Pu)", "starting_structure": "a calculated one from the Alexandria database"}, "ground_state": {"method": "r²SCAN+U", "program": "dft", "energy_above_hull_meV_per_atom": 72, "magnetic_order": "antiferromagnetic"}, "notes_on_the_results": {"notes": ["In the calculated order, spins are parallel out to 4.49 Å, and opposed in all of the Pu–Pu pairs at 7.03 Å and in all of the U–U pairs at 7.03 Å. The real crystal's pattern can be another.", "It isn't an altermagnet, since a translation takes one spin's atoms to the other's, which makes the two spins' bands the same at every k-point. None of the orders that were searched is one."]}}